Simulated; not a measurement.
{"formula": "Er2OS2", "space_group": "P2_1/c", "property": "large polarons", "method": {"name": "r²SCAN, by Fröhlich's model and Feynman's solution of it, from the band masses, the Born charges and the vibrations at Γ", "program": "our DFT code", "known_error": "In our tests on six simple semiconductors and halides, the electrons' coupling lay within 20% of the value that follows from measurements in five (listed by Devreese, arXiv:cond-mat/0004497) and was half of it in CuCl (whose measured phonon we took from memory), and holes, edges of d or f bands and compounds of Pb, Bi or Po weren't tested; none of those tests used our PAW files with 4f in the core."}, "notes": ["With 4f held in the core, the band edges are those of the other electrons, and the real crystal may have a 4f level between them.", "Masses are in electron masses, at the polar phonons' energy from each band edge, and α is the Fröhlich coupling. The model leaves out short-range forces, which can trap a carrier whatever its α.", "Here k is in the reciprocal vectors of the cell that is given.", "The remaining notes are on the crystal's structure and ground state.", "Er is calculated as trivalent, with its 4f electrons held in the core, so their moment and levels are left out. Its PAW file is pslibrary's, regenerated with an added f projector that was set by agreement with VASP.", "The gap in r²SCAN is usually too narrow, but the 4f levels that are left out, above all Pr's and Tb's, can really lie inside a wide gap, and make the real one narrower still."], "structure": {"cell": {"a": 8.181, "b": 6.801, "c": 6.789, "beta": 99.55}, "sites": [["Er", "4e", 0.0753, 0.1453, 0.3236], ["Er", "4e", 0.3608, 0.5534, 0.2501], ["O", "4e", 0.1164, 0.087, 0.6499], ["S", "4e", 0.1809, 0.6321, 0.5786], ["S", "4e", 0.4242, 0.2227, 0.4694]], "relaxed_in": "r²SCAN", "starting_structure": "a calculated one from the Materials Project"}, "values": {"electron_frohlich_coupling": 3.27, "electron_polaron_binding_meV": 149, "electron_polaron_mass_m_e": 5.7, "hole_frohlich_coupling": 2.03, "hole_polaron_binding_meV": 92, "hole_polaron_mass_m_e": 1.6, "mean_longitudinal_polar_phonon_meV": 44}, "ground_state": {"method": "r²SCAN", "program": "our DFT code", "energy_above_hull_meV_per_atom": 16, "magnetic_order_without_4f_moments": "none"}, "notes_on_the_results": {"notes": ["ε∞ is 5.78 and ε₀ is 16.4, and 1/ε∞ − 1/ε₀, as a mean over directions, is 0.112. The longitudinal polar modes that screen most lie between 33 and 62 meV.", "Electrons, at a point near k = (0.5, 0.34, 0.01): the conductivity mass is 2.2, and α uses ⟨√m⟩² = 2.6. Summed over the polar modes, α is 3.27, and with a mean phonon of 44 meV the length √(ħ/2mω) is 5.8 Å. The polaron is bound by 149 meV, and its mass is 5.7. With the band's anisotropy, the coupling adds to the polaron's mass, to first order, as α = 4.19 would in a round band. By direction and band, the masses run from about 1.1 to 12 or more, so one mass stands for them only roughly. So heavy a carrier, with so short a length, may really be a small polaron, which this model doesn't describe. The band is no ellipsoid, and by a rough estimate its warping could change the polaron's mass by a tenth to a fifth.", "Holes, at Γ: the conductivity mass is 0.96, and α uses ⟨√m⟩² = 1.0. Summed over the polar modes, α is 2.03, and with a mean phonon of 44 meV the length √(ħ/2mω) is 9.1 Å. The polaron is bound by 92.0 meV, and its mass is 1.6. With the band's anisotropy, the coupling adds to the polaron's mass, to first order, as α = 2.57 would in a round band. By direction and band, the masses run from about 0.34 to 2.2 or more, so one mass stands for them only roughly.", "Each band within 0.12 eV of an edge is calculated out to 0.4 Å⁻¹ from it, and interpolated smoothly between the calculated directions. The conductivity mass is from the carriers' mean squared speed in those bands, by Boltzmann's weights. Their kT is set to two fifths of the phonons' energy, so that a parabolic band's current would be carried at that energy.", "For the coupling and the range of masses, a band is taken as a parabola in each direction, which understates α and the polaron's mass where it flattens further out. Where it doesn't reach the phonons' energy, the parabola is fitted where it comes nearest to that, and is rough. In the coupling, a split-off band counts by its Boltzmann factor at 300 K, or is left out if it's over 0.04 eV away and flat in some direction. A polaron's mass is the conductivity mass times the factor that Feynman's whole solution gives for the ellipsoid that best fits its band."]}, "run_times": {"this_property": ["Our DFT code, r²SCAN DFPT Γ-point phonons, permittivity and Born charges with their ground state (20 atoms, 30 k-points, 96-point k-mesh for the field's response in a reduced basis): 7.8 min on 16 vCPUs (AMD EPYC).", "Our DFT code, r²SCAN single point with band energies, 2 runs (20 atoms, 30 k-points): 18 s (bands at 105 k-points) and 30 s (bands at 393 k-points) on 16 vCPUs (AMD EPYC).", "Our DFT code, r²SCAN single point with band energies (20 atoms, 30 k-points, bands at 1 k-point): 10 s on 4 vCPUs (AMD EPYC).", "Our DFT code, r²SCAN single point with band energies (20 atoms, 30 k-points, bands at 169 k-points): 70 s on 16 vCPUs (Intel Xeon).", "Together these used 2.6 vCPU-hours."]}}